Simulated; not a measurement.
{"formula": "C4H18CaCl2O8", "space_group": "C2/c", "property": "electric field gradients and quadrupole couplings", "method": {"name": "r²SCAN+rVV10", "program": "dft", "known_error": "In our tests on 74 crystals, 83 quadrupole couplings of various elements lay typically 10% from the measured ones, and within 25% four times in five, though small ones can be far off."}, "notes": ["The gradients are for atoms at rest. Vzz is the tensor's principal value of largest size. A coupling is the size of eQVzz/h, for the isotope's tabulated quadrupole moment Q (Stone, IAEA, INDC(NDS)-0833, 2021). A site's number counts its element's sites in the structure's order.", "Our tests had no ²H. Where water or a CH₃, NH₃ or NH₄ group turns, a measured coupling is an average, and can be far smaller.", "The remaining notes are on the crystal's structure and ground state.", "The gap in r²SCAN+rVV10 is typically 20 to 30% too narrow, by our tests."], "caution": "Some of these results are doubtful; see the notes after them.", "values": {"sites": {"Ca": {"Vzz_1e21_V_per_m2": -1.11, "asymmetry": 0.75, "isotope": "43Ca", "quadrupole_coupling_size_MHz": 1.09, "highest_NQR_line_MHz": 0.22}, "H1": {"Vzz_1e21_V_per_m2": 2.67, "asymmetry": 0.05, "isotope": "2H", "quadrupole_coupling_size_MHz": 0.185, "highest_NQR_line_MHz": 0.141}, "H2": {"Vzz_1e21_V_per_m2": 3.63, "asymmetry": 0.17, "isotope": "2H", "quadrupole_coupling_size_MHz": 0.251, "highest_NQR_line_MHz": 0.199}, "H3": {"Vzz_1e21_V_per_m2": 3.99, "asymmetry": 0.12, "isotope": "2H", "quadrupole_coupling_size_MHz": 0.276, "highest_NQR_line_MHz": 0.215}, "H4": {"Vzz_1e21_V_per_m2": 3.88, "asymmetry": 0.13, "isotope": "2H", "quadrupole_coupling_size_MHz": 0.268, "highest_NQR_line_MHz": 0.21}, "H5": {"Vzz_1e21_V_per_m2": 3.79, "asymmetry": 0.11, "isotope": "2H", "quadrupole_coupling_size_MHz": 0.262, "highest_NQR_line_MHz": 0.204}, "H6": {"Vzz_1e21_V_per_m2": 2.64, "asymmetry": 0.08, "isotope": "2H", "quadrupole_coupling_size_MHz": 0.182, "highest_NQR_line_MHz": 0.14}, "H7": {"Vzz_1e21_V_per_m2": 2.68, "asymmetry": 0.07, "isotope": "2H", "quadrupole_coupling_size_MHz": 0.185, "highest_NQR_line_MHz": 0.142}, "H8": {"Vzz_1e21_V_per_m2": 3.57, "asymmetry": 0.14, "isotope": "2H", "quadrupole_coupling_size_MHz": 0.247, "highest_NQR_line_MHz": 0.194}, "H9": {"Vzz_1e21_V_per_m2": 3.8, "asymmetry": 0.12, "isotope": "2H", "quadrupole_coupling_size_MHz": 0.263, "highest_NQR_line_MHz": 0.205}, "C1": {"Vzz_1e21_V_per_m2": 3.92, "asymmetry": 0.25}, "C2": {"Vzz_1e21_V_per_m2": 4.17, "asymmetry": 0.16}, "O1": {"Vzz_1e21_V_per_m2": -16.4, "asymmetry": 0.91, "isotope": "17O", "quadrupole_coupling_size_MHz": 10.2, "highest_NQR_line_MHz": 2.73}, "O2": {"Vzz_1e21_V_per_m2": -15.1, "asymmetry": 0.78, "isotope": "17O", "quadrupole_coupling_size_MHz": 9.34, "highest_NQR_line_MHz": 2.56}, "O3": {"Vzz_1e21_V_per_m2": -16.4, "asymmetry": 0.87, "isotope": "17O", "quadrupole_coupling_size_MHz": 10.1, "highest_NQR_line_MHz": 2.73}, "O4": {"Vzz_1e21_V_per_m2": -14.3, "asymmetry": 0.79, "isotope": "17O", "quadrupole_coupling_size_MHz": 8.86, "highest_NQR_line_MHz": 2.42}, "Cl": {"Vzz_1e21_V_per_m2": -1.71, "asymmetry": 0.97, "Vzz_axis": "at 51° to the line to its nearest atom, an H", "isotope": "35Cl", "quadrupole_coupling_size_MHz": 3.39, "highest_NQR_line_MHz": 1.94}}}, "structure": {"cell": {"a": 12.408, "b": 10.774, "c": 8.918, "beta": 93.53}, "sites": [["Ca", "4e", 0, 0.2337, 0.25], ["H", "8f", 0.0353, 0.4502, 0.6552], ["H", "8f", 0.0572, 0.2906, 0.9262], ["H", "8f", 0.09, 0.0979, 0.5428], ["H", "8f", 0.1095, 0.0207, 0.3982], ["H", "8f", 0.1613, 0.1473, 0.0395], ["H", "8f", 0.1809, 0.3483, 0.5408], ["H", "8f", 0.1885, 0.49, 0.9998], ["H", "8f", 0.2009, 0.3907, 0.2838], ["H", "8f", 0.2273, 0.1863, 0.1822], ["C", "8f", 0.0287, 0.4422, 0.533], ["C", "8f", 0.141, 0.4256, 0.4799], ["O", "8f", 0.0341, 0.3362, 0.0132], ["O", "8f", 0.0838, 0.0999, 0.4339], ["O", "8f", 0.1291, 0.3981, 0.3225], ["O", "8f", 0.1628, 0.1399, 0.1485], ["Cl", "8f", 0.1451, 0.1664, 0.79]], "relaxed_in": "r²SCAN+rVV10", "starting_structure": "a measured one from the Crystallography Open Database"}, "ground_state": {"method": "r²SCAN+rVV10", "program": "dft", "energy_above_hull_meV_per_atom": 95, "magnetic_order": "none"}, "notes_on_the_results": {"notes": ["By Löwdin's projections, Cl's p orbital along the axis of Vzz holds 1.89 electrons, and the two across it 1.86 each on average. These counts move charge from anions to cations, so they compare only between sites with like neighbours, and to about 0.03 electron. In our tests an imbalance of under 0.2 electron followed the gradient poorly.", "Where the asymmetry is near 1, Vzz's sign and axis say little."]}, "run_times": {"this_property": ["r²SCAN+rVV10 single point with electric field gradients (66 atoms, 75 k-points): 25 s on 16 vCPUs (AMD EPYC).", "r²SCAN+rVV10 single point (66 atoms, 75 k-points): 34 s on 16 vCPUs (AMD EPYC).", "Together these used 16 vCPU-minutes."]}}